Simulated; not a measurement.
{"formula": "Ca3IrIn", "space_group": "Fmmm", "property": "Bader charges", "method": {"name": "r²SCAN, with Bader's analysis of the density", "program": "our DFT code", "known_error": "In our tests on over 100 crystals, our DFT code's and VASP's mean charges of an element differed by 0.01 e in the median, and by about 0.3 e at most, in perchlorates, where our DFT code's match a calculation with all the electrons."}, "notes": ["Sites are numbered by element in the order of the structure's list, and are given only where an element's atoms differ by 0.05 e or more.", "A Bader charge is not an oxidation state: in a salt it's usually smaller, and in an alloy it also counts how the atoms share the space.", "Our own script averages the atoms' charges, and gives any maximum of the density on a bond between two like atoms of a non-metal or metalloid to those atoms.", "Electrons between the atoms, as in an electride, count as an atom's unless the density has a maximum there.", "The values leave out spin–orbit coupling."], "structure": {"cell": {"a": 6.63, "b": 9.813, "c": 16.39}, "sites": [["Ca", "8i", 0, 0, 0.2042], ["Ca", "16m", 0, 0.198, 0.39], ["Ir", "8f", 0.25, 0.25, 0.25], ["In", "8g", 0.2101, 0, 0]], "relaxed_in": "r²SCAN", "starting_structure": "a calculated one from the Alexandria database"}, "values": {"mean_charges_e": {"Ca": 1.26, "Ir": -2.21, "In": -1.59}, "charges_of_unlike_sites_e": {"Ca1": 1.3, "Ca2": 1.25}, "mean_basin_volumes_Å3": {"Ca": 15.7, "Ir": 39.3, "In": 46.8}}, "ground_state": {"method": "r²SCAN", "program": "our DFT code", "energy_above_hull_meV_per_atom": 57, "magnetic_order": "none"}, "run_times": {"this_property": ["Our DFT code, r²SCAN single point with Bader charges (10 atoms, 300 k-points): 29 s on 4 vCPUs (AMD EPYC)."]}}